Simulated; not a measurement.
{"formula": "Nb3Ge", "space_group": "Pm-3n", "property": "relaxed structure and ground state", "method": {"name": "OFR2", "program": "VASP 6.6.1", "in_general": "The crystal is relaxed with density functional theory in VASP, a plane-wave PAW code, using OFR2, a meta-GGA functional that takes the density's Laplacian in place of the orbitals' kinetic energy, with spin. DFT starts from a learned potential's guess (PET-MAD or PET-OMat) where that lies near the starting structure, and from the starting structure too where the guess goes far. A few collinear magnetic orders are tried wherever a moment survives, and the relaxation keeps the starting symmetry unless such an order lowers it. All this is at 0 K, for perfectly ordered crystals, without zero-point energy, spin–orbit coupling, a Hubbard U or long-range dispersion forces. VASP gives the energies, forces and stresses, and our own optimiser moves the atoms and the cell, with the stress corrected for the finite cutoff. In our tests 14 of 17 magnets with up to four atoms gave a result, for 4 to 38 core-hours each, and most larger ones hadn't after three hours on 16 CPUs. Its stress missed its energy's slope by enough to move the volumes of elemental H, Mn and Fe by 4 to 5%, and its forces on Zr were noisy by up to 0.08 eV/Å. Two elements that it doesn't take here converged in it to energies that seem too low by over 0.1 eV per atom, and a compound could do the same.", "caveats": ["In our tests this functional took one or more elements, which it isn't run on, to energies that seem too low by over 0.1 eV per atom. A compound could do the same."]}, "values": {"volume_Å3_per_atom": 16.84, "density_g_per_cm3": 8.66, "formation_energy_eV_per_atom": -0.306, "band_gap_eV": 0.0, "magnetic_order": "none"}, "structure": {"cell": {"a": 5.127}, "sites": [["Nb", "6c", 0.25, 0, 0.5], ["Ge", "2a", 0, 0, 0]], "relaxed_in": "OFR2", "starting_structure": "a calculated one from the Materials Project", "before_relaxation": {"space_group": "Pm-3n", "cell": {"a": 5.172}, "sites": [["Nb", "6c", 0.25, 0, 0.5], ["Ge", "2a", 0, 0, 0]]}}, "notes_on_the_results": {"notes": ["Relaxed Nb₃Ge: space group Pm-3n, 8 atoms in the primitive cell, 16.84 Å³ per atom, 8.66 g/cm³", "Neighbours: Nb has 10 Nb (2 at 2.56 and 8 at 3.14 Å) and 4 Ge at 2.87 Å. Ge has 12 Nb at 2.87 Å [icosahedron].", "Formation energy: −0.306 eV per atom, from bcc Nb (space group Im-3m) and Ge (space group Fd-3m).", "Magnetism: no moments. No lower state came from starting with parallel or opposed spins.", "Band gap (OFR2): none, so it is a metal. The density of states at the Fermi level, averaged over about 0.1 eV, is 1.70 per eV per atom."]}, "run_times": {"this_calculation": ["VASP, OFR2 single point, 6 runs (8 atoms): from 5.8 min (256 k-points, light settings) to 26 min (256 k-points, spin-polarised, light settings) on 4 vCPUs, summing to 89 min.", "VASP, OFR2 single point, 3 runs (16 atoms, 128 k-points, spin-polarised, light settings): 10 to 44 min each on 16 vCPUs, summing to 96 min.", "The learned potential PET-OMat, finite-difference Hessian to precondition DFT's relaxation (8 atoms): 9 s on 4 vCPUs (AMD EPYC).", "VASP, OFR2 relaxation (8 atoms, 128 k-points, 3 steps): 8.3 min on 4 vCPUs (Intel Xeon).", "VASP, OFR2 single point with band energies (8 atoms, 500 k-points, bands at 44 k-points): 4.6 min on 16 vCPUs (AMD EPYC).", "Together these used 33 vCPU-hours."]}}